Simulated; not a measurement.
{"formula": "CuV2(PO4)3", "space_group": "C2", "property": "relaxed structure and formation energy", "method": {"name": "r²SCAN+U (U = 1 eV on V)", "program": "dft", "known_error": "On oxides and halides with a U in our tests, it missed measured formation enthalpies by 0.03 eV per atom and volumes by 1% on average. Its competing phases and elements may have used any of our builds. Put on one zero, their energies agreed within 0.13 meV per atom in nine of ten, but about one magnetic run in fifty ended in another state."}, "notes": ["A learned potential took the relaxation's first steps, and DFT finished it. No distortion of lower symmetry was looked for, except any that an order of spins or orbitals brings, so the crystal may be unstable against one.", "The hull is built from a list of measured and predicted phases of these elements, in the same method. Most of those were relaxed by a learned potential and then loosely by DFT, which in a few left the potential's cell as it was.", "The energies of the metals with a U, and of O₂, F₂ and Cl₂, each have a shift that is fitted to measured formation enthalpies.", "A label such as V1 counts that element's sites, in the structure's order.", "The formation energy is relative to fcc Cu, V's fitted energy, black P (measured enthalpies usually start from red P or else from white P, which lies higher) and O₂'s fitted energy.", "r²SCAN binds monovalent Cu in oxides too weakly against divalent Cu and the metal, by about 0.1 eV for each Cu atom in our test against measurement. So it makes Cu₂O unstable against CuO and Cu, though the real one is stable.", "r²SCAN+U can choose the wrong magnetic order, or give one to a crystal that really has none.", "With a U, an order of the d orbitals can distort a crystal far more than it really does."], "caution": "Some of these results are doubtful; see the notes after them.", "structure": {"cell": {"a": 14.668, "b": 8.534, "c": 8.323, "beta": 124.48}, "sites": [["Cu", "4c", 0.2491, 0, 0.2491], ["V", "4c", 0.1077, 0.4919, 0.3264], ["V", "4c", 0.1077, 0.9896, 0.824], ["P", "2a", 0, 0.2001, 0], ["P", "2b", 0, 0.2812, 0.5], ["P", "4c", 0.1445, 0.6334, 0.993], ["P", "4c", 0.1453, 0.8499, 0.4947], ["O", "4c", 0.0337, 0.898, 0.3142], ["O", "4c", 0.0351, 0.5817, 0.8111], ["O", "4c", 0.06, 0.1813, 0.6844], ["O", "4c", 0.0636, 0.2969, 0.1842], ["O", "4c", 0.0873, 0.0897, 0.0097], ["O", "4c", 0.0897, 0.3874, 0.5155], ["O", "4c", 0.1566, 0.5861, 0.18], ["O", "4c", 0.1571, 0.9037, 0.6815], ["O", "4c", 0.1583, 0.8127, 0.002], ["O", "4c", 0.16, 0.6719, 0.5126], ["O", "4c", 0.2343, 0.9261, 0.4759], ["O", "4c", 0.2364, 0.5593, 0.9787]], "relaxed_in": "r²SCAN+U (U = 1 eV on V)", "before_relaxation": {"source": "a calculated one from the Materials Project", "space_group": "R-3c", "cell": {"a": 8.607, "c": 21.153}, "sites": [["Cu", "6b", 0, 0, 0], ["V", "12c", 0, 0, 0.1423], ["P", "18e", 0.29, 0, 0.25], ["O", "36f", 0.0079, 0.1938, 0.1898], ["O", "36f", 0.0234, 0.1878, 0.9186]]}}, "values": {"formation_energy_eV_per_atom": -2.314, "energy_above_hull_meV_per_atom": 24, "band_gap_eV": 0.0, "states_at_fermi_level_per_eV_per_atom": 0.23, "unenhanced_sommerfeld_coefficient_mJ_per_K2_per_mol_of_atoms": 0.54, "density_g_per_cm3": 3.48, "volume_Å3_per_atom": 11.93, "magnetic_order": "ferrimagnetic", "kind_of_order_is_decided_in_this_method": true, "net_moment_μB_per_formula_unit": 2.0, "dimensions_of_bonding": 3, "is_polar": true, "nearest_neighbours_Å": {"P–O": 1.51, "V–O": 1.86, "Cu–O": 2.09}, "neighbours": {"Cu": "6 O at 2.09 to 2.34 Å", "V1": "6 O at 1.89 to 2.02 Å [VO₆ octahedron, angles 80 to 98°]", "V2": "6 O at 1.86 to 2.01 Å [VO₆ octahedron, angles 80 to 98°]", "P1, P2, P3 and P4": "4 O at 1.51 to 1.55 Å", "O1, O2, O3, O4, O7 and O8": "1 P at 1.51 to 1.53 Å and 1 V at 1.86 to 1.93 Å (P–O–V 153 to 156°)", "O5, O6, O9, O10 and O11": "1 P at 1.53 to 1.55 Å, 1 V at 1.93 to 2.02 Å and 1 Cu at 2.12 to 2.34 Å", "O12": "1 P at 1.55 Å, 1 V at 2.01 Å and 1 Cu at 2.09 Å"}, "shortest_distances_of_other_pairs_Å": {"Cu–V": 2.92}, "lowest_mixture_of_other_formulas": [{"formula": "CuV2(P2O7)2", "space_group": "P2_1/c", "share_of_atoms": 0.583, "formation_energy_eV_per_atom": -2.378, "structure_is_by_analogy": true}, {"formula": "Cu(VO)2(PO4)2", "space_group": "P2_1/c", "share_of_atoms": 0.417, "formation_energy_eV_per_atom": -2.283, "structure_is_by_analogy": true}], "energy_above_that_mixture_meV_per_atom": 24}, "notes_on_the_results": {"notes": ["The states at the Fermi level are averaged over about 0.1 eV. Its bands overlap so little that this average may be what gives it most of them, so they and the Sommerfeld coefficient are only rough.", "The crystal's relaxation began in space group R-3c with 36 atoms in the primitive cell, and didn't keep that symmetry.", "Through its 6 O, Cu shares faces with 2 V, and corners with 6 P. Through its 6 O, each V shares a face with 1 Cu, and corners with 6 P. Through its 4 O, each P shares corners with 2 Cu and 4 V.", "No other structure of this formula was found to lie lower.", "Occupations of the d shells' natural orbitals, out of 1 for each spin, with U = 1 eV on V: V1, majority 0.99, 0.63, 0.27, 0.25, 0.19 and minority 0.24, 0.23, 0.13, 0.11, 0.08; V2, majority 0.99, 0.31 × 2, 0.25 × 2 and minority 0.27, 0.26, 0.17, 0.16, 0.10.", "The electrons with a U may settle in several states, and this is the lowest that a search found in this cell. The orbitals with a U have less symmetry than the starting structure, and the atoms were free to follow.", "Any gap is under 0.05 eV, as the valence and conduction bands touch or nearly do.", "The crystal comes out as a metal with its U, which suits insulators: a U favours moments, and an order of charges or orbitals that would open a gap can be missed."]}, "run_times": {"relaxation_and_ground_state": ["The learned potential PET-OMat, first guess at the structure, which DFT may not use (36 atoms): 8 s on 4 vCPUs (AMD EPYC).", "r²SCAN+U single point (36 atoms, 3×3×3 k-mesh, spin-polarised): 6.8 min on 4 vCPUs (AMD EPYC).", "r²SCAN+U search for the lowest filling of the orbitals, 3 runs (36 atoms, spin-polarised, light settings): from 58 s (6 k-points) to 19 min (9 k-points) on 4 vCPUs (AMD EPYC), summing to 30 min.", "r²SCAN+U single point (36 atoms, 3×3×3 k-mesh, spin-polarised): 85 s on 4 vCPUs (AMD EPYC).", "r²SCAN+U single point, 52 runs: from 12 s (36 atoms, 16 k-points, spin-polarised, light settings) to 3.4 min (72 atoms, 108 k-points, spin-polarised) on 16 vCPUs, summing to 53 min.", "r²SCAN+U relaxation, 9 runs (spin-polarised): from 2.2 min (36 atoms, 192 k-points, 2 steps) to 6.2 min (72 atoms, 63 k-points, 9 steps) on 16 vCPUs (AMD EPYC), summing to 35 min.", "r²SCAN+U single point with band energies, 4 runs (36 atoms, 6×6×6 k-mesh, spin-polarised): from 2.0 min (bands at 11 k-points) to 3.7 min (bands at 150 k-points) on 16 vCPUs (AMD EPYC), summing to 10 min.", "Together these used 29 vCPU-hours."]}}